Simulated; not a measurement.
{"formula": "LaCl3", "space_group": "P6_3/m", "property": "relaxed structure and formation energy", "method": {"name": "r²SCAN+rVV10", "program": "dft", "known_error": "On compounds with a large volume per atom in our tests, it missed measured formation enthalpies by 0.06 eV per atom and volumes by 1.7% on average. Its competing phases and elements may have used one too. Put on one zero, their energies agreed within 0.13 meV per atom in nine of ten, but about one magnetic run in fifty ended in another state."}, "notes": ["A learned potential took the relaxation's first steps, and DFT finished it. No distortion of lower symmetry was looked for, except any that an order of spins or orbitals brings, so the crystal may be unstable against one.", "The hull is built from a list of measured and predicted phases of these elements, in the same method. Most of those were relaxed by a learned potential and then loosely by DFT, which in a few left the potential's cell as it was.", "The formation energy is relative to double hcp La and Cl₂ molecules.", "The gap of a halide in r²SCAN+rVV10 is typically 25 to 35% too narrow, by our tests."], "structure": {"cell": {"a": 7.461, "c": 4.37}, "sites": [["La", "2c", "1/3", "2/3", 0.25], ["Cl", "6h", 0.3861, 0.0859, 0.25]], "relaxed_in": "r²SCAN+rVV10", "before_relaxation": {"source": "a calculated one from the Materials Project", "space_group": "P6_3/m", "cell": {"a": 7.544, "c": 4.372}, "sites": [["La", "2c", "1/3", "2/3", 0.25], ["Cl", "6h", 0.3897, 0.0861, 0.25]]}}, "values": {"formation_energy_eV_per_atom": -2.871, "energy_above_hull_meV_per_atom": 0, "cohesive_energy_eV_per_atom": 4.91, "band_gap_eV": 4.43, "gap_is_direct": false, "least_direct_gap_eV": 4.47, "density_g_per_cm3": 3.87, "volume_Å3_per_atom": 26.33, "magnetic_order": "none", "dimensions_of_bonding": 3, "is_polar": false, "nearest_neighbours_Å": {"La–Cl": 2.95}, "neighbours": {"La": "9 Cl at 2.95 Å [LaCl₉ tricapped trigonal prism]", "Cl": "3 La at 2.95 Å"}, "lowest_mixture_of_other_formulas": [{"formula": "La2Cl5", "space_group": "P2_1/m", "share_of_atoms": 0.875, "formation_energy_eV_per_atom": -2.73, "structure_is_by_analogy": true}, {"formula": "Cl2", "space_group": "Cmce", "share_of_atoms": 0.125, "formation_energy_eV_per_atom": -0.207, "structure_is_from": "the Materials Project"}], "energy_above_that_mixture_meV_per_atom": -456}, "measured": ["The measured enthalpy of formation is −2.778 eV per atom, from an average of published measurements, taken here to be of the form with space group P6_3/m (assessed by Sanchez-Segado et al., Physical Chemistry Chemical Physics, 2021).", "The measured Debye temperature is 239 K, from the low-temperature heat capacity (Pistawala et al., arXiv:2207.00629, 2022).", "The measured melting point is 1125 K (quoted by Thoma, ORNL-3804, 1965).", "The measured standard entropy is 34.39 J/(K·mol of atoms), at 298.15 K (quoted by Pan and Zhu, arXiv:2405.03515, 2024).", "The measured highest Raman-active phonon that isn't an LO mode is 217 cm⁻¹, by Raman scattering (quoted by Pistawala et al., arXiv:2207.00629, 2022).", "The measured quadrupole coupling of its Cl atoms is 7.91 MHz, for ³⁵Cl, at about 293 K, by solid-state NMR, on a powder (Altenhof et al., Physical Chemistry Chemical Physics, 2026).", "The measured asymmetry of the field gradient of its Cl atoms is 0.49, at about 293 K, by solid-state NMR, on a powder (Altenhof et al., Physical Chemistry Chemical Physics, 2026).", "A measured enthalpy of formation is usually for about 298 K, and from the elements in their standard states. It includes zero-point motion and the heat that the compound and its elements take up from 0 K, which a calculated formation energy leaves out.", "Measured: band gap 7.0 eV.", "Measured: cohesive energy 4.84 eV per atom (heats of formation).", "Measured: density 3.79 g/cm³ (hexagonal).", "Measured: density 3.84 g/cm³ (given as specific gravity).", "Measured: density 3.842 g/cm³ (hexagonal, 293 K).", "Measured: formation enthalpy -258.5 kcal/mol.", "Measured: formation enthalpy -1071.1 kJ/mol, or -2.7753 eV/atom (298.15 K).", "Measured: formation enthalpy -1072 kJ/mol (powder, average of published experimental values).", "Measured: optical gap 6.53 eV (10 K, luminescence excitation spectrum)."], "notes_on_the_results": {"notes": ["Through its 9 Cl, La shares faces with 2 La, and edges with 6 La.", "Learned potentials relaxed some other structures of this formula and put them higher, and DFT didn't calculate them, so one may still be lower. The nearest are in space groups Cmcm, R-3c and C2/m, and are estimated to lie about 40, 120 and 155 meV per atom higher.", "The relaxed crystal is itself among the listed phases, one from the Materials Project, and the Materials Project or the COD lists a sample in its space group.", "No moments survive from a start with parallel spins.", "The band gap is indirect, from M to A. The least direct gap lies at Γ."]}, "run_times": {"relaxation_and_ground_state": ["r²SCAN+rVV10 single point, 2 runs (8 atoms): 7 s (225 k-points) and 10 s (54 k-points, spin-polarised) on 4 vCPUs (AMD EPYC).", "r²SCAN+rVV10 relaxation (8 atoms, 54 k-points, 6 steps): 9 s on 4 vCPUs (AMD EPYC).", "r²SCAN+rVV10 single point with band energies, 2 runs (8 atoms, 54 k-points): 5 s (bands at 13 k-points) and 10 s (bands at 50 k-points) on 4 vCPUs (AMD EPYC).", "Together these used 2.7 vCPU-minutes."]}}